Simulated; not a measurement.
{"property": "adsorption energy", "adsorbate": "SF4", "adsorbate_name": "sulfur tetrafluoride", "adsorbate_formula": "F4S", "surface": "Ru(0001), with a quarter layer of O in hcp hollows (2×2)", "series": ["Adsorption of fluorinating gases on Ru(0001), with a quarter layer of O in hcp hollows (2×2), changing the gas", "Adsorption of compounds of S on Ru(0001), with a quarter layer of O in hcp hollows (2×2), changing the ligands", "Adsorption of the compounds MF4 on Ru(0001), with a quarter layer of O in hcp hollows (2×2), changing the central atom M", "Adsorption of SF4 on the metals, nitrides and oxides that meet in selective deposition, changing the surface", "Adsorption of SF4 on Ru(0001), changing how the surface is ended"], "definition": "The energy of the slab with one adsorbate, less those of the relaxed clean slab and the free adsorbate, so that a negative one means binding. It has no zero-point, thermal or spin–orbit term.", "method": "Plane-wave PAW DFT, with a dipole correction and Gaussian smearing of 0.2 eV, extrapolated to none. r²SCAN+rVV10 relaxed the slabs at a cutoff of 570 eV with a shifted 2×2 mesh, and their energies are single points with a shifted 3×3 mesh. rev-vdW-DF2 and vdW-DF2 each relaxed the lowest structure and its references again, with no search of its own (so a looser form may be lower in it) and with the slab scaled to its own lattice, at 510 eV (570 for vdW-DF2). The free adsorbate is in a box, at Γ with 0.01 eV of smearing. The DFT code's cutoffs are the middle of a smooth edge, and its single points have its search for lower electronic states. The slab's runs have no spin.", "slab": "The slab was cut from the bulk crystal, with 4 atomic layers. The lowest 2 are held at the bulk's places. Its cell has 64 Ru and 4 O, and one adsorbate on one side, which is 0.99 per nm².", "search": "The learned potential PET-MAD with D3 and another learned potential proposed poses from 208 starts and 48 further moves. DFT took a few steps in 12 trials, and went on to relax 6. The search was for the whole molecule, and didn't look for its reactions, whose products may lie much lower. Starts were put in contact, so a barrier may lie between the gas and a structure here.", "known_errors": "This sort of face wasn't checked against measurements. On others r²SCAN+rVV10 mostly bound small adsorbates too strongly, with mean errors of 23% for atoms, radicals and CO on bare metals, 31% for other molecules there and 41% on bare conducting compounds. Against the RPA on its own structures, on Cu, Ru, Mo and TiN, r²SCAN+rVV10 bound molecules more strongly by 0.42 eV on average (44%, in 38 cases), and atoms and radicals by 0.45 eV (12%, in 17). rev-vdW-DF2 did so by 21% and 13%. In 70 random cases, two searches that were at least as thorough as this one differed by over 0.05 eV in five (by up to 1.2 eV, or about 50%), and in a sixth only one of them found a minimum with the molecule whole. So a lower structure is missed in a few per cent or more. In 25 cases, 1.3 to 2 times the area moved the energy by 0.02 eV on average (1%), and 0.19 at most. On ten metallic faces two more held layers moved CO's and O's energies by 0.06 eV on average (2%), and by 0.13 at most.", "adsorption_energy_eV": {"r²SCAN+rVV10": -0.93, "rev-vdW-DF2": -0.7, "vdW-DF2": null}, "why_null": {"vdW-DF2": "It didn't keep this form in that functional. It is split into FS (bonded to the surface's Ru) and 3 × F (bonded to the surface's Ru). Within the adsorbate 3 S–F bonds opened. Within the slab 1 Ru–O bond opened and 1 Ru–O bond formed."}, "agreement": "The 2 functionals agree on the sign. They span 0.23 eV, or 25% of r²SCAN+rVV10's value.", "lower_product_from_another_start": {"about": "So in r²SCAN+rVV10 the whole adsorbate is at best metastable. The barrier to this wasn't calculated and may be high, and other products may lie lower.", "binding": "It is split into F3S (bonded to the surface's Ru) and F (bonded to the surface's Ru). Within the adsorbate 1 S–F bond opened.", "energy_from_the_same_zero_eV": {"r²SCAN+rVV10": -1.92, "rev-vdW-DF2": -1.46, "vdW-DF2": -1.05}}, "in_r²SCAN+rVV10": {"geometry": {"about": "A bond here is a distance within 0.4 Å of the sum of two covalent radii, or 0.3 Å with H.", "binding": "Its S is bonded to 2 Ru of the surface; 2 of its F are each bonded to 1 Ru of the surface. Within the slab 1 Ru–O bond opened and 1 Ru–O bond formed.", "bonds_to_the_surface": {"adsorbate S (which had bonds to 4 F) to surface Ru (which had 1 O among its neighbours)": {"ang": [2.35, 2.35], "bond_index_ICOBI": [0.46, 0.45]}, "adsorbate F (which had bonds to 1 S) to surface Ru (which had 1 O among its neighbours)": {"ang": [2.19], "bond_index_ICOBI": [0.18]}, "adsorbate F (which had bonds to 1 S) to surface Ru": {"ang": [2.3], "bond_index_ICOBI": [0.13]}}, "height_of_its_lowest_S_over_the_outermost_O_ang": 0.8, "its_most_changed_bonds_free_and_adsorbed_ang": {"S–F": [[1.662, 1.842], [1.663, 1.777], [1.562, 1.614], [1.562, 1.614]]}, "largest_move_in_the_slab_but_for_H_ang": {"O": 1.53}, "shortest_distance_to_its_periodic_images_ang": 7.86}, "parts_of_the_energy_eV": {"straining_the_slab": 0.69, "straining_the_adsorbate": 0.77, "joining_the_two_in_those_shapes": -2.39}, "rVV10's_term_within_the_whole_eV": -0.47, "bader_charges_e": {"net_on_the_adsorbate's_atoms": -0.64, "at_its_closest_bonds_before_and_after": {"adsorbate S (which had bonds to 4 F)": [2.69, 1.87], "surface Ru (which had 1 O among its neighbours)": [0.24, 0.29], "adsorbate F (which had bonds to 1 S)": [-0.66, -0.61], "surface Ru": [-0.01, 0.14]}}, "dipole_of_the_free_adsorbate_debye": 0.59, "work_function_clean_and_covered_eV": [5.29, 5.89], "d_band_centre_of_the_clean_site_from_the_fermi_level_eV": {"Ru": -1.81}, "vibrations": {"about": "Harmonic and unscaled. The slab is fixed but for atoms bonded to the adsorbate (unless 6.5 or more times as heavy as their partner), so some modes are partly the slab's. The zero-point change is with all of it fixed. The adsorbed list has only modes with over 12% of their kinetic energy on the adsorbate. Modes against the surface are rough, and those under 100 cm⁻¹ aren't listed.", "free_per_cm": [860, 828, 718, 537, 518, 509, 451, 339, 217], "adsorbed_per_cm": [713, 616, 520, 519, 396, 357, 343, 314, 290, 235, 215, 212, 207, 205, 193, 168, 144, 135, 104], "change_of_zero_point_energy_on_adsorption_eV": -0.01}, "other_relaxed_structures": [{"binding": "1 of its F is bonded to 1 Ru of the surface.", "closest_bonds": ["adsorbate F (which had bonds to 1 S) to surface Ru, 2.14 Å"], "energy_from_the_same_zero_eV": -0.83}, {"binding": "1 of its F is bonded to 1 Ru of the surface.", "closest_bonds": ["adsorbate F (which had bonds to 1 S) to surface Ru, 2.18 Å"], "energy_from_the_same_zero_eV": -0.8}], "structure": {"about": "In Å, from the slab's nearest atom, with z along the outward normal.", "cell_ang": [[10.788, 0.0, 0.0], [-5.394, 9.343, 0.0], [0.0, 0.0, 28.0]], "adsorbate": ["S -1.90 -1.10 2.05", "F -1.31 -2.05 3.21", "F -2.42 -0.12 3.22", "F -3.43 -1.98 2.20", "F -0.30 -0.19 2.16"], "nearest_atoms_of_the_slab": ["Ru 0.00 0.00 0.00", "Ru -4.03 -2.33 0.01", "Ru -1.31 -2.29 0.10", "Ru -2.63 0.01 0.10", "O -1.32 -3.98 1.21", "O -4.11 0.84 1.21", "Ru 1.38 -2.29 -0.02", "Ru -1.29 2.34 -0.02", "Ru -5.43 -0.04 0.05", "Ru -2.74 -4.68 0.05", "O 2.68 1.55 1.40", "Ru 1.39 2.37 0.08", "Ru 2.76 0.01 0.08"]}}, "as_the_other_functionals_relaxed_it": {"rev-vdW-DF2": {"lattice_longer_by_percent": 0.5, "bond_from_its_S_to_Ru_ang": 2.37}}, "orbital_levels_from_the_vacuum_eV": {"about": "An empty level within 1.2 eV of the vacuum is left out.", "r²SCAN+rVV10": {"free_adsorbate": {"highest_filled": -8.72, "lowest_empty": -3.04}}}, "runs_below": "They are those on the slab with its adsorbate, and any that ran out of memory. The references' had like inputs, and are left out with their warnings. The first steps were stopped after six on purpose, which the DFT code can call a failure.", "run_times": ["relaxations with a learned potential, and not DFT (73 atoms): 12 s on one shared H100.", "search for poses with the learned potential PET-MAD-S 1.6.0 and D3 (73 atoms): 736 s on 16 vCPUs (AMD EPYC).", "r²SCAN+rVV10 first steps from several poses in the DFT code, 4 runs (73 atoms): 233 to 973 s each on 8 vCPUs (AMD EPYC).", "r²SCAN+rVV10 relaxation, 5 runs (73 atoms): 136 to 512 s each on 8 vCPUs (AMD EPYC, Intel Xeon).", "r²SCAN+rVV10 forces at displaced structures, for vibrations, in the DFT code (73 atoms): 3,695 s on 8 vCPUs (AMD EPYC).", "r²SCAN+rVV10 single point, 4 runs (73 atoms): 352 to 928 s each on 8 vCPUs (AMD EPYC, Intel Xeon).", "rev-vdW-DF2 relaxation, 2 runs (73 atoms): 208 to 325 s each on 8 vCPUs (AMD EPYC, Intel Xeon).", "rev-vdW-DF2 single point, 2 runs (73 atoms): 80 to 97 s each on 8 vCPUs (AMD EPYC).", "vdW-DF2 relaxation, 2 runs (73 atoms): 604 to 1,490 s each on 8 vCPUs (Intel Xeon).", "vdW-DF2 single point, 2 runs (73 atoms): 114 to 167 s each on 8 vCPUs (AMD EPYC, Intel Xeon)."]}